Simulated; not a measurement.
{"material": "WB on diamond(001)", "family": "contacts to diamond", "design": {"semiconductor": "diamond", "face": "(001)", "contact": "WB", "termination": null}, "name": "WB on diamond(001)", "semiconductor": "diamond", "semiconductor_face": "(001)", "contact": "WB", "contact_structure": "relaxed from COD 9008954", "contact_space_group": "I4_1/amd", "spin": "none, so any magnetic order is left out", "terminating_element": null, "segregated_element": null, "method": "Periodic cells of alternating semiconductor and contact, each with two interfaces and its own orientation of the contact, which takes the strain. The learned potential PET-MAD chose each cell's endings and arrangement. Our DFT code then relaxed all but the semiconductor's middle in r²SCAN (PAW, 480 eV). A barrier joins r²SCAN's Fermi level to the bulk's HSE06 band edges through the electrostatic potential in that middle, with spin–orbit coupling in the valence edge. It and the interface energy are means of the cell's two interfaces. The interface energy is against the bulk semiconductor and the strained contact, whose strain energy is the learned potential's, at the chemical potentials given, which are in the middle of any range that is left free, and against the pure element for any added atoms. That with no reservoir has each cell at the potentials that favour it least, of those that the two crystals allow. A relaxation has settled once its forces are under 0.12 eV/Å and the next step promises under 0.03 eV, or once they are under 0.35 eV/Å and two steps have gained under 0.03 eV.", "check_against_measurements": {"summary": "This method failed its comparison with measurements on such contacts. Against published hole barriers of 38 contacts on bare or terminated diamond, it was 0.62 eV off (root mean square), and 0.31 eV too high on average. The difference between two contacts or terminations was 0.66 eV off, which ties with the 0.67 eV of predicting none. Compounds and interface energies are unchecked. That comparison came before terminated faces were made to keep their order, and a rerun of most of those cases was no better. The calculated gap is 5.30 eV, against a measured 5.47 (as quoted by Baumann and Nemanich, Journal of Applied Physics 83, 2072, 1998). So these values are this method's, and aren't known to be a real contact's.", "properties": {}}, "notes": ["with one cell, the barrier is that of the arrangement found, and another search could give a different one", "every interface is clean and at 0 K; the search lets the outer 3 to 4 Å of each crystal mix, which for a reactive metal can take up most or all of the contact, as that may be only 11 Å thick", "the search is short and can miss the lowest arrangement, and the barriers have no image lowering or band bending", "the k-mesh is shifted to leave out the zone's centre, so states at a band's very edge aren't sampled; a negative barrier means that the Fermi level lies in the band, and its size is rough", "VASP supplied the band edges' small steps from the k-mesh to the true extrema, and the spin–orbit shift"], "electron_barrier_eV": 4.36, "hole_barrier_eV": 0.94, "hse06_band_gap_eV": 5.3, "interface_energy_J_per_m2": 5.06, "interface_energy_with_no_reservoir_J_per_m2": 5.12, "values_are": "means over the cells", "cells_without_a_result": 0, "barrier_standard_error_eV": 0.2, "barrier_standard_error_is": "from the difference between a cell's two interfaces", "chemical_potentials_against_the_elements_eV": {"C": 0.0, "W": -0.38, "B": -0.38}, "cells": [{"contact_face": "(001)", "contact_strains_percent": [1.8, 1.8], "area_angstrom2": 50.7, "formula": "C168B34W35", "electron_barrier_eV": 4.36, "hole_barrier_eV": 0.94, "interface_energy_J_per_m2": 5.06, "rough_electron_barriers_at_the_semiconductors_upper_and_lower_faces_from_the_field_in_its_middle_eV": [4.16, 4.55], "k_mesh": [4, 4, 1], "largest_force_eV_per_angstrom": 0.256, "relaxation_settled": true, "thickest_mixed_layer_angstrom": 0.0, "contact_atoms": 69, "contact_atoms_over_3.6_angstrom_from_the_semiconductors": 50, "structure_from_the_learned_potential": {"lattice_angstrom": [[5.035, 5.035, 0.0], [-5.035, 5.035, 0.0], [-1.773, 1.072, 34.175]], "species": ["W", "W", "W", "W", "W", "B", "B", "B", "B", "B", "B", "B", "B", "B", "W", "W", "W", "W", "W", "B", "C", "C", "C", "C", "C", "C", "C", "C", "C", "C", "C", "C", "C", "C", "C", "C", "C", "C", "C", "C", "C", "C", "C", "C", "C", "C", "C", "C", "C", "C", "C", "C", "C", "C", "C", "C", "C", "C", "C", "C", "C", "C", "C", "C", "C", "C", "C", "C", "C", "C", "C", "C", "C", "C", "C", "C", "C", "C", "C", "C", "C", "C", "C", "C", "C", "C", "C", "C", "C", "C", "C", "C", "C", "C", "C", "C", "C", "C", "C", "C", "C", "C", "C", "C", "C", "C", "C", "C", "C", "C", "C", "C", "C", "C", "C", "C", "C", "C", "C", "C", "C", "C", "C", "C", "C", "C", "C", "C", "C", "C", "C", "C", "C", "C", "C", "C", "C", "C", "C", "C", "C", "C", "C", "C", "C", "C", "C", "C", "C", "C", "C", "C", "C", "C", "C", "C", "C", "C", "C", "C", "C", "C", "C", "C", "C", "C", "C", "C", "C", "C", "C", "C", "C", "C", "C", "C", "C", "C", "C", "C", "C", "C", "C", "C", "C", "C", "C", "C", "B", "B", "B", "B", "W", "W", "W", "W", "W", "W", "W", "W", "W", "W", "B", "B", "B", "B", "B", "B", "B", "B", "B", "B", "W", "W", "W", "W", "W", "W", "W", "W", "W", "W", "B", "B", "B", "B", "B", "B", "B", "B", "B", "B", "W", "W", "W", "W", "W"], "cartesian_positions_angstrom": [[1.526, 3.426, -14.177], [-1.52, 4.454, -14.172], [-0.482, 7.483, -14.135], [-4.524, 5.397, -14.132], [2.505, 6.454, -14.116], [3.539, 4.441, -13.47], [-0.506, 2.399, -13.467], [-2.516, 6.427, -13.459], [1.512, 8.472, -13.441], [0.517, 5.467, -13.422], [-2.017, 2.956, -12.482], [1.004, 1.844, -12.458], [2.035, 4.926, -12.431], [-0.966, 5.962, -12.423], [0.013, 3.889, -11.839], [2.92, 2.948, -11.772], [-2.904, 4.856, -11.664], [4.105, 5.944, -11.66], [0.899, 7.046, -11.616], [-0.031, 9.057, -11.075], [2.493, 6.81, -9.78], [-2.502, 6.677, -9.779], [-0.04, 1.724, -9.756], [-0.004, 3.369, -9.748], [-2.554, 3.451, -9.73], [2.546, 3.326, -9.716], [0.046, 6.731, -9.661], [0.032, 8.381, -9.658], [1.244, 1.346, -8.962], [-1.275, 1.373, -8.943], [-1.246, 6.362, -8.937], [1.268, 3.685, -8.926], [-1.266, 3.712, -8.913], [1.28, 6.394, -8.886], [-1.262, 8.69, -8.876], [1.271, 8.731, -8.85], [1.274, 5.039, -8.096], [-1.253, 5.04, -8.096], [3.768, 5.031, -8.104], [-3.782, 5.039, -8.091], [1.261, 2.513, -7.938], [-1.278, 2.534, -7.93], [-1.254, 7.531, -7.905], [1.281, 7.559, -7.882], [2.523, 5.033, -7.171], [0.003, 5.029, -7.172], [-2.516, 5.046, -7.166], [-0.004, 0.02, -7.176], [-0.005, 2.512, -7.09], [2.518, 2.507, -7.074], [-2.508, 2.515, -7.049], [0.005, 7.546, -7.05], [2.517, 3.786, -6.23], [0.003, 3.783, -6.236], [-0.002, 1.25, -6.229], [-2.517, 6.282, -6.224], [2.515, 6.276, -6.219], [-0.002, 8.834, -6.232], [-2.515, 3.795, -6.224], [-0.002, 6.273, -6.223], [1.253, 6.276, -5.335], [-1.256, 3.79, -5.34], [-3.776, 6.283, -5.338], [3.779, 3.789, -5.342], [1.26, 3.786, -5.34], [-1.259, 6.279, -5.331], [3.775, 6.283, -5.341], [-3.778, 3.793, -5.341], [1.258, 7.553, -4.456], [-1.258, 7.553, -4.454], [1.258, 2.518, -4.454], [-1.258, 2.519, -4.454], [3.778, 5.036, -4.447], [1.259, 5.032, -4.444], [-1.258, 5.032, -4.443], [-3.778, 5.036, -4.446], [0.0, 0.0, -3.561], [0.0, 2.518, -3.561], [-2.518, 2.518, -3.561], [-2.518, 5.036, -3.561], [2.518, 2.518, -3.561], [2.518, 5.036, -3.561], [0.0, 5.036, -3.561], [0.0, 7.553, -3.561], [0.0, 1.259, -2.67], [0.0, 3.777, -2.67], [-2.518, 3.777, -2.67], [-2.518, 6.294, -2.67], [2.518, 3.777, -2.67], [2.518, 6.294, -2.67], [0.0, 6.294, -2.67], [0.0, 8.812, -2.67], [-3.777, 3.777, -1.78], [1.259, 1.259, -1.78], [-1.259, 1.259, -1.78], [-1.259, 3.777, -1.78], [-1.259, 6.294, -1.78], [3.777, 3.777, -1.78], [1.259, 3.777, -1.78], [1.259, 6.294, -1.78], [-3.777, 5.036, -0.89], [1.259, 2.518, -0.89], [-1.259, 2.518, -0.89], [-1.259, 5.036, -0.89], [-1.259, 7.553, -0.89], [3.777, 5.036, -0.89], [1.259, 5.036, -0.89], [1.259, 7.553, -0.89], [-2.518, 2.518, 0.0], [-2.518, 5.036, 0.0], [0.0, 0.0, 0.0], [0.0, 2.518, 0.0], [0.0, 5.036, 0.0], [0.0, 7.553, 0.0], [2.518, 2.518, 0.0], [2.518, 5.036, 0.0], [-2.518, 3.777, 0.89], [-2.518, 6.294, 0.89], [0.0, 1.259, 0.89], [0.0, 3.777, 0.89], [0.0, 6.294, 0.89], [0.0, 8.812, 0.89], [2.518, 3.777, 0.89], [2.518, 6.294, 0.89], [-1.259, 1.259, 1.78], [-1.259, 3.777, 1.78], [-3.777, 3.777, 1.78], [1.259, 1.259, 1.78], [1.259, 3.777, 1.78], [1.259, 6.294, 1.78], [-1.259, 6.294, 1.78], [3.777, 3.777, 1.78], [-1.259, 2.518, 2.67], [-1.259, 5.036, 2.67], [-3.777, 5.036, 2.67], [1.259, 2.518, 2.67], [1.259, 5.036, 2.67], [1.259, 7.553, 2.67], [-1.259, 7.553, 2.67], [3.777, 5.036, 2.67], [0.0, 0.0, 3.561], [0.0, 2.518, 3.561], [-2.518, 2.518, 3.561], [-2.518, 5.036, 3.561], [2.518, 2.518, 3.561], [2.518, 5.036, 3.561], [0.0, 5.036, 3.561], [0.0, 7.553, 3.561], [-0.008, 6.295, 4.436], [-2.506, 6.294, 4.445], [-0.003, 1.257, 4.453], [2.507, 3.783, 4.449], [-2.514, 3.774, 4.448], [-0.005, 8.808, 4.451], [2.522, 6.298, 4.452], [-0.002, 3.774, 4.455], [1.264, 1.257, 5.302], [1.249, 6.295, 5.305], [-3.772, 3.773, 5.326], [1.25, 3.781, 5.331], [3.767, 3.793, 5.348], [-1.249, 6.297, 5.364], [-1.261, 3.756, 5.36], [-1.256, 1.259, 5.381], [1.244, 2.491, 6.174], [-3.769, 5.056, 6.177], [1.259, 5.081, 6.194], [1.24, 7.514, 6.195], [-1.284, 7.591, 6.243], [-1.254, 5.001, 6.259], [3.784, 5.019, 6.285], [-1.262, 2.528, 6.305], [2.445, 2.499, 7.091], [-2.554, 5.01, 7.108], [2.47, 5.018, 7.136], [0.004, 7.584, 7.115], [-4.954, 5.067, 7.14], [0.067, 2.529, 7.165], [0.056, 5.07, 7.154], [2.438, 7.517, 7.163], [2.116, 3.738, 7.926], [0.443, 3.796, 7.964], [-2.59, 6.272, 7.956], [-2.906, 3.751, 7.977], [0.417, 8.835, 7.981], [-0.127, 6.372, 8.004], [0.079, 1.277, 8.035], [2.533, 6.235, 8.058], [-1.345, 6.394, 9.059], [-0.279, 9.368, 9.404], [-2.249, 3.612, 9.42], [1.869, 5.573, 9.462], [-1.169, 1.368, 9.812], [-3.424, 5.758, 9.882], [0.618, 7.339, 9.904], [-0.162, 4.391, 9.961], [2.749, 3.572, 9.992], [-1.262, 6.496, 11.586], [0.776, 2.511, 11.634], [-2.317, 3.518, 11.636], [-0.249, 9.503, 11.686], [1.786, 5.5, 11.726], [-1.255, 1.489, 12.322], [0.745, 7.507, 12.344], [-3.286, 5.499, 12.336], [-0.274, 4.496, 12.37], [2.772, 3.484, 12.409], [-1.774, 4.997, 13.383], [2.261, 7.032, 13.403], [1.258, 3.993, 13.442], [0.246, 0.976, 13.399], [-0.767, 8.009, 13.41], [-2.772, 6.994, 14.08], [-3.782, 3.995, 14.092], [0.223, 6.017, 14.084], [-0.767, 2.982, 14.076], [3.283, 5.022, 14.102], [-1.771, 5.0, 15.854], [2.258, 7.016, 15.853], [1.252, 3.996, 15.852], [0.25, 0.975, 15.853], [-0.758, 8.023, 15.853], [-2.773, 7.018, 16.528], [-3.781, 3.991, 16.537], [0.242, 6.01, 16.532], [-0.762, 2.985, 16.527], [3.267, 5.002, 16.53], [-3.277, 5.503, 17.576], [0.748, 7.52, 17.59], [-0.26, 4.5, 17.571], [-1.263, 1.477, 17.583], [2.762, 3.494, 17.579], [-1.268, 6.522, 18.262], [-2.268, 3.481, 18.261], [1.763, 5.508, 18.255], [0.751, 2.486, 18.258], [-0.263, 9.532, 18.256]]}, "structure_relaxed_in_r2scan": {"lattice_angstrom": [[5.035, 5.035, 0.0], [-5.035, 5.035, 0.0], [-1.745, 1.021, 34.117]], "species": ["W", "W", "W", "W", "W", "B", "B", "B", "B", "B", "B", "B", "B", "B", "W", "W", "W", "W", "W", "B", "C", "C", "C", "C", "C", "C", "C", "C", "C", "C", "C", "C", "C", "C", "C", "C", "C", "C", "C", "C", "C", "C", "C", "C", "C", "C", "C", "C", "C", "C", "C", "C", "C", "C", "C", "C", "C", "C", "C", "C", "C", "C", "C", "C", "C", "C", "C", "C", "C", "C", "C", "C", "C", "C", "C", "C", "C", "C", "C", "C", "C", "C", "C", "C", "C", "C", "C", "C", "C", "C", "C", "C", "C", "C", "C", "C", "C", "C", "C", "C", "C", "C", "C", "C", "C", "C", "C", "C", "C", "C", "C", "C", "C", "C", "C", "C", "C", "C", "C", "C", "C", "C", "C", "C", "C", "C", "C", "C", "C", "C", "C", "C", "C", "C", "C", "C", "C", "C", "C", "C", "C", "C", "C", "C", "C", "C", "C", "C", "C", "C", "C", "C", "C", "C", "C", "C", "C", "C", "C", "C", "C", "C", "C", "C", "C", "C", "C", "C", "C", "C", "C", "C", "C", "C", "C", "C", "C", "C", "C", "C", "C", "C", "C", "C", "C", "C", "C", "C", "B", "B", "B", "B", "W", "W", "W", "W", "W", "W", "W", "W", "W", "W", "B", "B", "B", "B", "B", "B", "B", "B", "B", "B", "W", "W", "W", "W", "W", "W", "W", "W", "W", "W", "B", "B", "B", "B", "B", "B", "B", "B", "B", "B", "W", "W", "W", "W", "W"], "cartesian_positions_angstrom": [[1.521, 3.504, -14.145], [-1.518, 4.548, -14.14], [-0.481, 7.604, -14.115], [-4.536, 5.482, -14.105], [2.522, 6.559, -14.091], [3.545, 4.531, -13.419], [-0.502, 2.501, -13.4], [-2.522, 6.517, -13.464], [1.5, 8.583, -13.401], [0.513, 5.58, -13.419], [-2.016, 3.079, -12.417], [0.973, 1.953, -12.412], [2.003, 5.028, -12.421], [-0.969, 6.062, -12.406], [-0.001, 4.018, -11.798], [2.91, 3.004, -11.768], [-2.933, 4.999, -11.665], [4.072, 6.016, -11.655], [0.908, 7.114, -11.59], [-0.04, 9.108, -11.078], [2.482, 6.821, -9.796], [-2.505, 6.67, -9.79], [-0.041, 1.727, -9.746], [-0.012, 3.349, -9.744], [-2.565, 3.468, -9.719], [2.545, 3.343, -9.723], [0.046, 6.664, -9.691], [0.035, 8.457, -9.666], [1.241, 1.347, -8.963], [-1.277, 1.371, -8.935], [-1.245, 6.361, -8.945], [1.269, 3.69, -8.934], [-1.274, 3.716, -8.919], [1.273, 6.387, -8.896], [-1.26, 8.703, -8.886], [1.261, 8.745, -8.844], [1.272, 5.034, -8.102], [-1.254, 5.038, -8.104], [3.767, 5.041, -8.101], [-3.781, 5.053, -8.087], [1.258, 2.514, -7.945], [-1.279, 2.536, -7.928], [-1.26, 7.535, -7.918], [1.27, 7.56, -7.891], [2.516, 5.034, -7.174], [0.003, 5.04, -7.178], [-2.515, 5.049, -7.169], [-0.003, 0.014, -7.173], [-0.003, 2.519, -7.085], [2.512, 2.506, -7.075], [-2.516, 2.519, -7.057], [-0.002, 7.547, -7.062], [2.518, 3.787, -6.235], [0.001, 3.793, -6.238], [-0.007, 1.252, -6.232], [-2.519, 6.281, -6.224], [2.521, 6.28, -6.225], [-0.005, 8.827, -6.227], [-2.516, 3.796, -6.226], [0.004, 6.279, -6.225], [1.262, 6.279, -5.338], [-1.258, 3.793, -5.341], [-3.782, 6.282, -5.342], [3.773, 3.787, -5.339], [1.259, 3.789, -5.345], [-1.257, 6.278, -5.339], [3.776, 6.284, -5.336], [-3.777, 3.795, -5.34], [1.26, 7.554, -4.455], [-1.258, 7.55, -4.454], [1.258, 2.518, -4.457], [-1.259, 2.521, -4.454], [3.777, 5.036, -4.446], [1.26, 5.035, -4.445], [-1.258, 5.035, -4.444], [-3.779, 5.038, -4.445], [0.0, 0.0, -3.561], [0.0, 2.518, -3.561], [-2.518, 2.518, -3.561], [-2.518, 5.036, -3.561], [2.518, 2.518, -3.561], [2.518, 5.036, -3.561], [0.0, 5.036, -3.561], [0.0, 7.553, -3.561], [0.0, 1.259, -2.67], [0.0, 3.777, -2.67], [-2.518, 3.777, -2.67], [-2.518, 6.294, -2.67], [2.518, 3.777, -2.67], [2.518, 6.294, -2.67], [0.0, 6.294, -2.67], [0.0, 8.812, -2.67], [-3.777, 3.777, -1.78], [1.259, 1.259, -1.78], [-1.259, 1.259, -1.78], [-1.259, 3.777, -1.78], [-1.259, 6.294, -1.78], [3.777, 3.777, -1.78], [1.259, 3.777, -1.78], [1.259, 6.294, -1.78], [-3.777, 5.036, -0.89], [1.259, 2.518, -0.89], [-1.259, 2.518, -0.89], [-1.259, 5.036, -0.89], [-1.259, 7.553, -0.89], [3.777, 5.036, -0.89], [1.259, 5.036, -0.89], [1.259, 7.553, -0.89], [-2.518, 2.518, 0.0], [-2.518, 5.036, 0.0], [0.0, 0.0, 0.0], [0.0, 2.518, 0.0], [0.0, 5.036, 0.0], [0.0, 7.553, 0.0], [2.518, 2.518, 0.0], [2.518, 5.036, 0.0], [-2.518, 3.777, 0.89], [-2.518, 6.294, 0.89], [0.0, 1.259, 0.89], [0.0, 3.777, 0.89], [0.0, 6.294, 0.89], [0.0, 8.812, 0.89], [2.518, 3.777, 0.89], [2.518, 6.294, 0.89], [-1.259, 1.259, 1.78], [-1.259, 3.777, 1.78], [-3.777, 3.777, 1.78], [1.259, 1.259, 1.78], [1.259, 3.777, 1.78], [1.259, 6.294, 1.78], [-1.259, 6.294, 1.78], [3.777, 3.777, 1.78], [-1.259, 2.518, 2.67], [-1.259, 5.036, 2.67], [-3.777, 5.036, 2.67], [1.259, 2.518, 2.67], [1.259, 5.036, 2.67], [1.259, 7.553, 2.67], [-1.259, 7.553, 2.67], [3.777, 5.036, 2.67], [0.0, 0.0, 3.561], [0.0, 2.518, 3.561], [-2.518, 2.518, 3.561], [-2.518, 5.036, 3.561], [2.518, 2.518, 3.561], [2.518, 5.036, 3.561], [0.0, 5.036, 3.561], [0.0, 7.553, 3.561], [-0.003, 6.294, 4.45], [-2.51, 6.293, 4.449], [-0.006, 1.256, 4.447], [2.515, 3.784, 4.452], [-2.516, 3.772, 4.458], [-0.002, 8.812, 4.452], [2.526, 6.297, 4.45], [-0.001, 3.773, 4.451], [1.256, 1.26, 5.302], [1.26, 6.297, 5.312], [-3.778, 3.773, 5.336], [1.25, 3.782, 5.333], [3.777, 3.786, 5.353], [-1.252, 6.296, 5.37], [-1.252, 3.764, 5.367], [-1.255, 1.258, 5.378], [1.253, 2.486, 6.171], [-3.767, 5.064, 6.178], [1.262, 5.084, 6.197], [1.243, 7.515, 6.204], [-1.276, 7.592, 6.252], [-1.247, 5.0, 6.267], [3.791, 5.02, 6.275], [-1.255, 2.522, 6.3], [2.462, 2.505, 7.093], [-2.545, 5.032, 7.108], [2.485, 5.02, 7.132], [0.016, 7.582, 7.141], [-4.964, 5.073, 7.14], [0.072, 2.523, 7.174], [0.047, 5.053, 7.157], [2.449, 7.518, 7.158], [2.121, 3.738, 7.916], [0.466, 3.783, 7.958], [-2.535, 6.287, 7.934], [-2.91, 3.763, 7.961], [0.443, 8.853, 7.98], [-0.164, 6.356, 8.016], [0.08, 1.271, 8.039], [2.525, 6.243, 8.035], [-1.337, 6.473, 9.106], [-0.295, 9.387, 9.401], [-2.199, 3.602, 9.397], [1.854, 5.602, 9.448], [-1.207, 1.423, 9.805], [-3.37, 5.796, 9.833], [0.673, 7.399, 9.908], [-0.148, 4.469, 9.922], [2.778, 3.584, 9.976], [-1.262, 6.541, 11.632], [0.786, 2.542, 11.615], [-2.282, 3.578, 11.64], [-0.223, 9.543, 11.674], [1.814, 5.566, 11.702], [-1.228, 1.536, 12.312], [0.763, 7.556, 12.304], [-3.267, 5.548, 12.315], [-0.237, 4.546, 12.332], [2.793, 3.529, 12.366], [-1.742, 5.05, 13.388], [2.297, 7.08, 13.377], [1.286, 4.048, 13.407], [0.265, 1.024, 13.387], [-0.739, 8.061, 13.398], [-2.757, 7.054, 14.066], [-3.747, 4.044, 14.073], [0.261, 6.065, 14.06], [-0.734, 3.035, 14.058], [3.301, 5.066, 14.069], [-1.744, 5.053, 15.832], [2.279, 7.062, 15.831], [1.287, 4.058, 15.834], [0.263, 1.006, 15.839], [-0.73, 8.077, 15.837], [-2.752, 7.072, 16.502], [-3.757, 4.036, 16.514], [0.271, 6.061, 16.507], [-0.735, 3.029, 16.504], [3.296, 5.05, 16.515], [-3.246, 5.555, 17.561], [0.774, 7.566, 17.573], [-0.232, 4.544, 17.558], [-1.241, 1.519, 17.573], [2.787, 3.544, 17.573], [-1.233, 6.564, 18.229], [-2.251, 3.539, 18.232], [1.778, 5.556, 18.24], [0.772, 2.527, 18.226], [-0.234, 9.576, 18.246]]}}], "notes_on_the_results": {"notes": ["the search could add or remove atoms at the chemical potentials given, as if from a reservoir, and the interface energy includes what that gained; had the two crystals been their only source, with pure elements left over, the same cells would give 5.12 J/m², or less if those elements reacted in turn"]}, "run_times": ["structure search with the learned potential PET-MAD (237 atoms): 1,095 s on 16 vCPUs (Intel Xeon).", "r²SCAN relaxation in our DFT code (237 atoms): 357 s on 16 vCPUs (AMD EPYC).", "r²SCAN single point in our DFT code (237 atoms): 403 s on 16 vCPUs (AMD EPYC)."]}